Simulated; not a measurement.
{"formula": "HoIr2Si2", "space_group": "I4/mmm", "property": "electric field gradients and quadrupole couplings", "method": {"name": "r²SCAN", "program": "our DFT code", "known_error": "In our tests on 74 crystals, 83 quadrupole couplings of various elements lay typically 10% from the measured ones, and within 25% four times in five, though small ones can be far off."}, "notes": ["Spin–orbit coupling is left out, which can move the gradients at and beside Ir. In our tests it moved some heavy elements' by next to nothing, and Bi's in Bi₂Se₃ by over half.", "In our tests on five metals of lanthanides with 4f in the core, each relaxed in both codes, our DFT code's and VASP's gradients at atoms other than the lanthanide and Pt differed by up to a quarter, and small ones and their asymmetries by more.", "The remaining notes are on the crystal's structure and ground state.", "Ho is calculated as trivalent, with its 4f electrons held in the core, so their moment and levels are left out. Its PAW file is pslibrary's, regenerated with an added f projector that was set by agreement with VASP.", "The ground state's values with spin–orbit coupling are our DFT code's without it, plus the changes that VASP finds in r²SCAN, since our DFT code can't add it with our PAW files that hold 4f electrons in the core."], "caution": "Some of these results are doubtful; see the notes after them.", "values": {"sites": null}, "structure": {"cell": {"a": 4.053, "c": 9.884}, "sites": [["Ho", "2a", 0, 0, 0], ["Ir", "4d", 0, 0.5, 0.25], ["Si", "4e", 0, 0, 0.3785]], "relaxed_in": "r²SCAN", "starting_structure": "a calculated one from the Materials Project"}, "ground_state": {"method": "r²SCAN", "program": "our DFT code", "energy_above_hull_meV_per_atom": 0, "magnetic_order_without_4f_moments": "none"}, "notes_on_the_results": {"notes": ["The gradients are for atoms at rest. Vzz is the tensor's principal value of largest size, in 10²¹ V/m², and η its asymmetry. C_Q is the size of eQVzz/h, for ¹⁹¹Ir, which has spin 3/2 and Q = +816 mb (Stone, IAEA, INDC(NDS)-0833, 2021). None is given as a value, since a gradient at Ir didn't settle.", "The gradient at Ir didn't settle, since its Vzz of about −0.18 changes by 0.20 on a coarser mesh of k-points.", "Vzz at other sites: Ho −8.57, Si +0.09. Vzz at Ho is unsure, since the 4f electrons are frozen as a round shell, which leaves out their own gradient.", "At another element's site that isn't called unsure, a coarser mesh of k-points may change the gradient by up to a quarter, or by 0.04 × 10²¹ V/m² where it is small.", "The remaining notes are on the crystal's structure and ground state.", "Learned potentials relaxed some other structures of this formula and put them higher, and DFT didn't calculate them, so one may still be lower."]}, "run_times": {"this_property": ["Our DFT code, r²SCAN single point with electric field gradients, 2 runs (5 atoms, 800 eV cutoff): 31 s (2,304 k-points) and 57 s (4,800 k-points) on 4 vCPUs (AMD EPYC)."]}}